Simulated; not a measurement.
{"property": "core-level binding energies and their shifts (XPS)", "surface": "bare AlN(10-10)", "species": "HBr (hydrogen bromide), after a reaction on the surface. It is split into Br (bonded to the surface's Al) and H (bonded to the surface's N). Within the adsorbate 1 Br–H bond opened.", "structure_from": "r²SCAN+rVV10 in our DFT code relaxed it, after a search with a learned potential. That search was for the whole adsorbate and met this product on the way, so other products may lie lower, and the barrier to it wasn't calculated. In that functional it lies at -3.52 eV from the clean slab and the free adsorbate.", "series": ["Core levels of the products of the adsorption of the hydrides of Ge, As, Se and Br on bare AlN(10-10), changing the element", "Core levels of the products of the adsorption of the hydrogen halides on bare AlN(10-10), changing the halogen", "Core levels of the products of the adsorption of HBr on the bare nonpolar faces of hexagonal semiconductors, changing the compound", "Core levels of the products of the adsorption of HBr on AlN(10-10), changing how the surface is ended"], "slab": "The slab was cut from the bulk crystal, with 4 bilayers and a bare, relaxed back. The lowest 2 are held. Here its cell has 48 Al, 48 N, Br and H in all, on 0.93 nm², which makes 1.08 of the added species per nm².", "definition": "A binding energy is the energy that takes one electron out of that atom's core shell, with the other electrons relaxed and the nuclei held, as in the main line of an X-ray photoelectron spectrum (XPS). It counts from the clean face's vacuum level, with the substrate's own lines held where they are on the clean face, as spectra are aligned in practice. A measured spectrum counts from the sample's Fermi level, and so lies several eV lower, so it's the distances between the lines here, the substrate's included, that compare with one. A shift is this line less the other, so that a positive one is a higher binding energy. Its initial-state part is the change in the depth of the shell's Kohn–Sham level without a hole, and its final-state part is the rest, which is negative where the hole is better screened. Satellites, multiplets and vibrations are left out.", "method": "Plane-wave PAW DFT in VASP 6.6.1, in r²SCAN, HSE06 and PBEsol, all on that one structure, with a cutoff of 450 eV, real-space projectors, Gaussian smearing of 0.05 eV, the Γ point, and the Coulomb kernel cut off across the vacuum. The PAW files are Al_GW, N_GW, Br_GW and H. Each energy is the difference of two self-consistent total energies, with and without the hole (ΔSCF). The hole is spherical and has no spin, and the rest of the core is frozen. The runs have no spin. The electron leaves the slab. Our own classical correction turns the thin slab, with a hole in every cell, into a thick solid with one hole. It treats the hole as a charge in a layered dielectric (after Komsa and Pasquarello, Phys. Rev. Lett. 110, 095505, 2013), whose permittivity is the slab's own answer to a field in r²SCAN. With a hole the bands' fillings are held, with few or no empty bands, so VASP's warnings of too few bands and of their order are expected. The energy is minimised until a step gains under 3 meV, or for at most 16 steps (twice, if those still gain over 30), in PBEsol from the ground state's orbitals, and then in each other functional from the last one's. That aims at the state which grows out of the ground state, though where the hole pulls an empty level down, electrons can drift into it. Charges are Bader's, from critic2, and count the hole's own. They're only a rough guide to a shift, since a hole makes its atom's basin swell, and the border between two atoms of one element moves easily. So a species' gain of Bader electrons overstates what the hole draws from the slab, most of all where its atom is bonded to the surface. A bond here is a distance within about 0.4 Å of the sum of two covalent radii.", "scale": "The calculation gives only differences, so each functional is made to match one measured line of each element, which no shift depends on: Br 3d5/2 at 77.36 eV in HBr gas (as given by Beach, 1985); Al 2p3/2 at 72.7 eV from the Fermi level in aluminium (as given by Preobrajenski et al., 2021), with HSE06 made to match r²SCAN on AlCl3 gas instead; N 1s at 405.52 eV in NH3 gas (as given by Jana and Herbert, 2023). ", "known_errors": "Our lab check was on OH, water and small molecules on oxides, half of them on TiO₂. r²SCAN missed 14 measured shifts between two lines of one element in one sample by 0.30 eV on average, or 11% of their mean size (HSE06 by 0.31 eV and PBEsol by 0.29 eV), and by 1.1 at most, and had the right sign in 14 of the 14 of 0.2 eV or more. It missed 4 distances between lines of unlike elements by 0.34 eV on average, or 0.16% (HSE06 by 0.26 eV and PBEsol by 0.53 eV), and by 0.5 at most. That met our own marks. It had no case like this one, with such a species on this sort of substrate, so these values' errors may be larger. The scale of Al is set in a metallic crystal, and carries over to other materials less well. On such scales r²SCAN's binding energies of gases were off from measurements by -0.1 to +0.1 eV for Sn, -1.2 to -0.3 eV for Ti, -1.1 to -0.3 eV for Cr, +0.3 to +0.4 eV for Fe and +0.2 to +0.9 eV for Co (at most 0.3%), and no other element was tested. A distance between such a line and another element's has that error too, and shifts between like compounds should be surer. On the molecules by which we chose the PAW files, r²SCAN's shifts differed on average from those of all-electron PySCF, whose whole core relaxes, by 0.08 eV for Br (3%; 4 molecules; 0.01 eV in the final-state part alone), 0.15 eV for Al (6%; 6 molecules; 0.09 eV in the final-state part alone) and 0.04 eV for N (1%; 8 molecules; 0.02 eV in the final-state part alone). In tests on a few insulators and semiconductors, a line moved by 0.03 eV on average and 0.16 at most with the holes twice as far apart, at the same coverage (21 holes, in PBEsol); by 0.03 eV on average and 0.10 at most with a thicker slab (9 holes, in PBEsol); by 0.01 eV on average and 0.08 at most with a finer k-mesh (15 holes, in PBEsol); by 0.03 eV on average and 0.13 at most with a cutoff of 600 eV and exact projectors (9 holes, in r²SCAN). Between our thin slabs of one compound, the distance of the substrate's own lines from each other varies by up to about 0.4 eV (0.7 in SrTiO₃). No shift of a surface species from a free molecule was checked against measurements, and such a one also has the error of the face's vacuum level. The lines are for this coverage, and include the field of the species in the other cells. In three PBEsol tests outside metals, a quarter of the coverage moved a line by 0.14 to 0.37 eV, or 14 to 27% of the species' change to the vacuum level. A line also depends on its structure: bonds 0.02 Å shorter moved one molecule's Hf 4f by 0.22 eV.", "substrate": {"about": "Its own lines are of a hole on one atom near the clean slab's middle, which is only 4 Å under its outermost atoms, moved by their initial-state shifts to the mean of that element's atoms there.", "binding_energy_eV": {"Al 2p3/2": {"r²SCAN": 77.53, "HSE06": 77.4, "PBEsol": 77.48}, "N 1s": {"r²SCAN": 401.11, "HSE06": 401.12, "PBEsol": 401.35}}, "electronic_permittivity_in_the_slab's_middle_in_r²SCAN": 4.4, "change_of_the_vacuum_level_from_the_clean_face's_in_r²SCAN_eV": 0.61}, "lines": [{"line": "Br 3d5/2", "atom": "Br1", "which_is": "Br, bonded to Al of the surface", "atoms_like_it_with_itself": 1, "bond_lengths_ang": {"surface Al": [2.31]}, "height_over_the_clean_face's_outermost_heavy_atom_ang": 2.3, "binding_energy_eV": {"r²SCAN": 73.64, "HSE06": 73.6, "PBEsol": 73.71}, "shifts": [{"from": "free HBr's Br bonded to H", "eV": {"r²SCAN": -3.72, "HSE06": -3.76, "PBEsol": -3.65}, "initial-state_part_in_r²SCAN_eV": -1.64, "final-state_part_in_r²SCAN_eV": -2.08}], "in_r²SCAN": {"bader_charge_without_and_with_the_hole_e": [-0.81, 0.02], "species'_gain_of_bader_electrons_with_the_hole": 0.17, "correction_for_the_hole's_images_already_included_eV": 3.72}}, {"line": "Al 2p3/2", "atom": "Al2", "which_is": "surface Al bonded to 3 N, and to Br of the species", "atoms_like_it_with_itself": 1, "bond_lengths_ang": {"N": [1.88, 1.88, 1.91], "species Br": [2.31]}, "height_over_the_clean_face's_outermost_heavy_atom_ang": 0.1, "binding_energy_eV": {"r²SCAN": 78.32, "HSE06": 78.21, "PBEsol": 78.21}, "shifts": [{"from": "the substrate's own line", "eV": {"r²SCAN": 0.79, "HSE06": 0.81, "PBEsol": 0.73}, "initial-state_part_in_r²SCAN_eV": 0.65, "final-state_part_in_r²SCAN_eV": 0.14}], "in_r²SCAN": {"bader_charge_without_and_with_the_hole_e": [2.39, 2.58], "correction_for_the_hole's_images_already_included_eV": 3.38}}, {"line": "N 1s", "atom": "N3", "which_is": "surface N bonded to H and 3 Al", "atoms_like_it_with_itself": 1, "bond_lengths_ang": {"H": [1.02], "Al": [1.88, 1.88, 1.91]}, "height_over_the_clean_face's_outermost_heavy_atom_ang": 0.0, "binding_energy_eV": {"r²SCAN": 402.22, "HSE06": 402.23, "PBEsol": 402.37}, "shifts": [{"from": "the substrate's own line", "eV": {"r²SCAN": 1.12, "HSE06": 1.1, "PBEsol": 1.02}, "initial-state_part_in_r²SCAN_eV": 0.4, "final-state_part_in_r²SCAN_eV": 0.72}], "in_r²SCAN": {"bader_charge_without_and_with_the_hole_e": [-2.04, -1.61], "correction_for_the_hole's_images_already_included_eV": 3.32}}], "agreement_of_the_functionals": {"shifts_whose_sign_they_agree_on": 3, "shifts_whose_sign_they_disagree_on": 0, "their_mean_span": "0.10 eV, or 5% of the shifts' mean size"}, "clean_face's_top_atoms'_binding_energies_in_r²SCAN_eV": ["N bonded to 3 Al, 0.0 Å deep: 400.17", "Al bonded to 3 N, 0.2 Å deep: 78.31", "Al bonded to 4 N, 0.8 Å deep: 77.14", "N bonded to 4 Al, 0.8 Å deep: 401.69"], "structure": {"about": "In Å, with z along the outward normal. The atoms with lines are numbered, and the rest of the species and the slab's nearest atoms follow.", "cell_ang": [[10.556, 0.0, 0.0], [-4.685, 8.773, 0.0], [0.0, 0.0, 22.0]], "atoms": ["Br1 0.00 0.00 0.00", "Al2 -0.18 0.34 -2.28", "N3 -1.08 2.02 -2.36", "H -1.20 2.25 -1.37", "Al -2.76 1.79 -3.17", "Al 0.05 3.30 -3.17", "N -1.27 -0.87 -3.19", "N 1.44 0.58 -3.19", "Al -5.09 6.22 -3.12", "Al -2.33 7.69 -3.12", "N -3.61 3.48 -3.19", "N -0.88 4.94 -3.19", "N -2.45 1.32 -4.99", "N 0.27 2.77 -4.99", "N -3.43 6.42 -2.40", "Al 2.47 1.93 -2.53", "Al -2.97 -0.98 -2.53", "N 1.65 3.48 -2.35", "N -3.81 0.57 -2.35", "Al -1.55 -0.35 -5.01", "Al 1.16 1.10 -5.01", "Al -2.61 4.90 -2.60", "Al -1.37 2.57 -5.87"]}, "run_times": ["the ground state of a slab in VASP, in PBEsol and then r²SCAN and then HSE06, with its answer to a field (98 atoms): 459 s on 16 vCPUs (AMD EPYC).", "a core hole of a slab in VASP, in PBEsol and then r²SCAN and then HSE06, 3 runs (98 atoms): 332 to 436 s each on 16 vCPUs (AMD EPYC, Intel Xeon)."]}